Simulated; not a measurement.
{"formula": "Ca3BiAs", "space_group": "Pmmn", "property": "lattice thermal conductivity", "of": {"temperature_K": 600}, "method": {"name": "the phonons' Boltzmann equation with three-phonon, four-phonon and isotope scattering, and wave-like tunnelling between branches, on forces from r²SCAN+rVV10", "program": "The DFT code, phono3py 4.13 and FourPhonon 1.3, with our own scripts for the force constants", "known_error": "In our tests near 300 K, some in PBEsol, crystals that were too anharmonic for this method or had imaginary modes came out at 0.3 to 4 times the measured value."}, "notes": ["The crystal is taken as perfectly ordered, and any mixing of its elements on one kind of site, as in a solid solution, would usually lower the conductivity, and greatly if their masses differ widely.", "An element's sites are numbered in the order in which the structure lists them.", "Wavevectors q are in the reciprocal axes of the conventional cell.", "The vibrations are calculated without spin–orbit coupling, which can shift them with such heavy atoms.", "The remaining notes are on the crystal's structure and ground state.", "Without spin–orbit coupling, the gap in r²SCAN+rVV10 of a compound of Pb, Bi or Po can be far wider than the real one, as it is in PbTe and Bi₂Te₃.", "With spin–orbit coupling a gap in r²SCAN+rVV10 is usually too narrow, so it needn't be nearer the real one than the gap without."], "caution": "Some of these results are doubtful; see the notes after them.", "structure": {"origin_choice": 2, "cell": {"a": 4.583, "b": 7.231, "c": 9.14}, "sites": [["Ca", "2a", 0.25, 0.25, 0.0728], ["Ca", "4e", 0.25, 0.0098, 0.6611], ["Bi", "2b", 0.25, 0.75, 0.1514], ["As", "2a", 0.25, 0.25, 0.3951]], "relaxed_in": "r²SCAN+rVV10", "starting_structure": "a calculated one from the Alexandria database"}, "values": {"conductivity_W_per_m_K": null}, "ground_state": {"method": "r²SCAN+rVV10", "program": "dft", "energy_above_hull_meV_per_atom": 0, "magnetic_order": "none"}, "notes_on_the_results": {"notes": ["The conductivity isn't settled, since at 600 K the calculated widths of its phonons are on average 15.8% of their frequencies, counting none as over 100%, and we trust this perturbation theory only up to 8%. Without four-phonon scattering, whose calculated rates are unsure once they are so high, the mean width would be 5.0%. The fitted force constants give no imaginary phonon.", "The solution itself came to 0.50 W/(m K), as a mean over directions. That and the figures below may be far off, and count as no values. In our tests, crystals that were too anharmonic mostly came out at 0.4 to 0.9 times their measured conductivities, but CuI at 4 times. The force constants were fitted to the forces in 128 randomly displaced supercells, with Born charges found by perturbation theory with r²SCAN.", "By direction, the solution came to 0.53 W/(m K) along a, 0.56 along b and 0.39 along c.", "The heat capacity is 1.35 MJ/(m³ K). In displacements as large as classical thermal motion's, the cubic forces are 26% of the harmonic ones. The strongest bonds set that figure, which says little of a loosely held atom. Over all the modes, most of which carry little heat, the phonons' widths are on average 15.8% of their frequencies, and would be 5.0% without four-phonon scattering. Four-phonon collisions make 24% of the scattering of those that carry the heat.", "Half of the heat is carried by phonons below 68 cm⁻¹, and nine tenths below 182, in a spectrum that reaches 255. Half is carried by free paths of over 1.6 nm, in modes that hold 3.0% of the heat capacity. Half is carried by phonons that are faster than 1.6 km/s, and half by those that live longer than 1.3 ps. These medians follow whichever modes still carry the heat, so more scattering can raise them.", "By frequency, in steps of 25 cm⁻¹ from zero, the shares of the heat are 29, 17, 6, 10, 13, 7, 7, 3 and 5%, with 4% above 225. By branch, counted from the lowest at each wavevector, the first 6 carry 20, 22, 3, 1, 1 and 1%, and the other 24 together 52%.", "These are the 8 modes with the largest shares of the heat on this mesh of 945 wavevectors, each with its number of equivalent wavevectors, its frequency, speed and lifetime, and their joint share: branch 1 at q = (1/15, 0, 1/7), ×4, 14 cm⁻¹, 1.9 km/s, 34 ps, 3.5%; branch 2 at q = (1/15, 0, 0), ×2, 14 cm⁻¹, 2.8 km/s, 27 ps, 3.2%; branch 2 at q = (0, 0, 1/7), ×2, 15 cm⁻¹, 2.8 km/s, 24 ps, 3.2%; branch 2 at q = (0, 1/9, 0), ×2, 12 cm⁻¹, 2.4 km/s, 31 ps, 3.1%; branch 1 at q = (1/15, 0, 0), ×2, 12 cm⁻¹, 2.4 km/s, 28 ps, 2.5%; branch 2 at q = (0, 1/9, 1/7), ×4, 19 cm⁻¹, 2.6 km/s, 9.3 ps, 1.8%; branch 1 at q = (1/15, 1/9, 1/7), ×8, 18 cm⁻¹, 2.0 km/s, 8.0 ps, 1.7%; branch 1 at q = (0, 1/9, 0), ×2, 12 cm⁻¹, 2.2 km/s, 18 ps, 1.6%. The modes nearest Γ also stand for the longer waves that the mesh misses, so their shares, and those of the lowest frequencies, depend on the mesh. The four-phonon rates are sampled at random, so the lifetime and share of a mode that is scattered mostly that way can be far off.", "It would be 65% higher without four-phonon scattering, the same with one isotope of each element, and the same by relaxation times. The rise without four-phonon scattering is more than those collisions' share suggests, partly since it rests on modes with little other scattering, which are sampled coarsely. Tunnelling between modes gives 36% of it, or 0.18 W/(m K), which is left out of the shares of the heat above. Our own correction for the longest sound waves, which phono3py's mesh samples poorly, gives 7% of the conductivity. In grains of 100 nm, whose walls scatter every phonon, it is 0.46 W/(m K), or 92% as much. That includes 0.18 W/(m K) of tunnelling, which was calculated again with the walls' scattering added to the modes' widths. Of the heat in those grains, tunnelling aside, half is carried below 84 cm⁻¹ and nine tenths below 194, and the lowest three branches carry 38%. With tunnelling, the conductivity within such a grain is 0.48 W/(m K) along a, 0.53 along b and 0.36 along c. Tunnelling isn't calculated again for the mean values without four-phonon scattering and with one isotope of each element, but is held at 0.18 W/(m K).", "By the fitted force constants, the lowest optical mode at Γ is 29 cm⁻¹, moving the atoms mostly along b, with 80% of its kinetic energy on Ca (73% on Ca1) and 20% on Bi; and the lowest mode of the waves that double the cell, at q = (0, 0, 1/2), is 31 cm⁻¹, moving the atoms mostly along b, with 68% of its kinetic energy on Bi and 30% on Ca (27% on Ca1). Under 40 cm⁻¹ the fit can be off by tens of cm⁻¹, and can hide a weak instability. A mode can be low because its atoms are heavy, so these shares needn't show which atom is held most loosely.", "At 600 K its phonons are strongly damped. Heat then also shifts their frequencies, which is left out, and can change the value by a third or more.", "A separate calculation of its harmonic spectrum, by frozen waves, found no imaginary mode at its own wavevectors."]}, "run_times": {"this_property": ["Drawing of randomly displaced supercells: 2 s on 4 vCPUs (AMD EPYC).", "r²SCAN+rVV10 single point, 132 runs: from 8 s (30 atoms, 2×2×2 k-mesh) to 27 s (50 atoms, 2×2×2 k-mesh) on 16 vCPUs (AMD EPYC), summing to 33 min.", "r²SCAN DFPT permittivity and Born charges with their ground state (10 atoms, 90 k-points, further k-points of its own for the field's response): 61 s on 16 vCPUs (AMD EPYC).", "phono3py and FourPhonon, phonon Boltzmann transport with three-phonon scattering and randomly sampled four-phonon processes, after a fit of force constants to given forces (10 atoms, 945 three-phonon q-points): 2.8 min on 16 vCPUs (Intel Xeon).", "Together these used 9.8 vCPU-hours."]}}